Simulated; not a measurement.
{"formula": "Cu2ZnSiSe2S2", "space_group": "C2", "property": "point defect", "of": {"defect": "interstitial H"}, "method": {"name": "r²SCAN supercell at one k-point, searched from several starting structures in PBEsol, corrected for its size, and set against HSE06's band edges", "program": "VASP 6.6.1, with our DFT code for the band edges and the permittivity, and pydefect 0.10.1 for the correction", "known_error": "Hydrogen's levels were 0.07 eV from measured ones on average in eight semiconductors; formation energies were 0.5 eV off for Schottky and Frenkel pairs, nearly all in halides, and a like calculation of neutral oxygen vacancies was 0.8 eV off."}, "notes": ["Charges from +1 to −1 were calculated, in a supercell of 48 atoms whose images lie 10.1 Å apart. There, at one mean-value k-point, away from Γ, VASP relaxed 13 defect structures with PBEsol, and then, with r²SCAN, the best at each charge that the defect held. A relaxation stops, often at its first step in the second functional, once it is predicted to gain under 4 meV more in the first or 8 meV in the second, and that gain is counted. One that runs out of steps may have up to 50 meV left. The size correction (after Kumagai and Oba) uses a static permittivity of 9.2 to 10.2 by axis.", "H₂ is taken as no richer than at 1000 K and 1 bar, and all else is at 0 K. Steam and hydrogen's other gaseous compounds are counted only as solids at 0 K, so in a crystal that hydrogen reduces easily the true formation energy is higher.", "Only its likeliest places were calculated, so a lower one may have been missed. Only the nearest neighbours are listed, so longer bonds may be left out.", "The remaining notes are on the crystal's structure and ground state.", "r²SCAN puts Cu's and Ag's filled d levels too high, so such a compound's gap is typically 0.6 to 1.1 eV too narrow, and can close."], "structure": {"cell": {"a": 12.006, "b": 5.363, "c": 5.373, "beta": 116.04}, "sites": [["Cu", "4c", 0.2502, 0, 0.2811], ["Zn", "2a", 0, 0.4911, 0], ["Si", "2b", 0, 0.0148, 0.5], ["Se", "4c", 0.1277, 0.7682, 0.8631], ["S", "4c", 0.1204, 0.2381, 0.3859]], "relaxed_in": "r²SCAN", "starting_structure": "a calculated one from the Open Quantum Materials Database"}, "values": {"host_band_gap_eV": 2.06, "stable_charges": [1, -1], "transition_levels": [{"charges": "+1/-1", "above_valence_band_eV": 0.89, "below_conduction_band_eV": 1.17}], "formation_energy_with_fermi_level_at_valence_band_top_eV": {"+1": 1.1, "-1": 2.88}, "formation_energy_with_fermi_level_in_mid_gap_eV": 1.85, "growth_for_these_energies": {"favours_the_defect": "most", "chemical_potentials_from_elements_at_0_K_eV": {"H": -0.71}, "in_equilibrium_with": ["H₂ gas at 1000 K and 1 bar"]}}, "ground_state": {"method": "r²SCAN", "program": "our DFT code", "energy_above_hull_meV_per_atom": 10, "magnetic_order": "none"}, "notes_on_the_results": {"notes": ["Aligned by the mean electrostatic potential, HSE06's valence-band top lies 0.66 eV below r²SCAN's, and its conduction-band bottom 0.15 eV above r²SCAN's, whose gap is 1.25 eV with the supercell's settings. Unless it is said below, a deep level stays put while those edges move, so its depth changes by that edge's shift.", "The level (+1/−1) takes more than one electron at once (negative U), and there the charge 0 lies 0.78 eV higher by a hydrogen-like estimate.", "At a charge of +1, it has 1 S at 1.40 Å, and one Cu atom has moved 0.7 Å away from it. At a charge of −1, it has 1 Si at 1.51 Å."]}, "run_times": {"this_property": ["Our DFT code, r²SCAN single point (8 atoms, 60 k-points): 18 s on 4 vCPUs (AMD EPYC 7R13).", "Our DFT code, HSE06 single point with band energies (8 atoms, 5×5×5 k-mesh, bands at 2 k-points): 68 s on 16 vCPUs (AMD EPYC).", "Our DFT code, r²SCAN single point with band energies (8 atoms, 128 k-points, bands at 4 k-points): 18 s on 4 vCPUs (Intel Xeon 6975P-C).", "Our DFT code, r²SCAN DFPT Γ-point phonons, permittivity and Born charges with their ground state (8 atoms, 128 k-points, further k-points of its own for the field's response): 6 s on one H100 GPU.", "pydefect, finite-size charge corrections, 13 runs: 2 to 3 s each on 4 vCPUs, summing to 27 s.", "Its runs, timed or not, include those on the perfect crystal, and any on an element, but not those behind its hull of competing phases."]}}